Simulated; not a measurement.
{"material": "amorphous Ti₀.₉B₀.₁O₁.₁₉N₀.₅₁ on 4H-SiC", "family": "amorphous insulators on GaN and silicon carbide", "design": {"channel": "4H-SiC", "host": "Ti", "guest": "B", "share": 0.1, "nitrogen": 0.3}, "what": "one periodic stack of amorphous Ti₀.₉B₀.₁O₁.₁₉N₀.₅₁ and 4H-SiC(0001), with two interfaces", "formula": "Ti36B4C120H24N24O54Si120", "method": "Quenched from the melt with the learned potential PET-MAD, and partly relaxed in r²SCAN with the channel's inner planes held. The barriers use this stack's line-up, HSE06 edges for the channel, and dielectric-dependent PBE0 edges for the vibrating glass. The channel is two mirrored halves, whose backs are capped with hydrogen and face each other across a gap.", "check_against_measurements": {"summary": "Barriers for holes were compared with 18 photoemission values from three groups, mostly of simple oxides on GaN. A change of insulator within one group's values was 0.63 eV off, against 1.03 eV for predicting no change, but among the metal oxides alone it was hardly better than predicting no change. Barriers for electrons failed the same check (1.6 eV off, no better than no change), and oxynitrides, the interface's own dipole and the other properties are unchecked.", "properties": {"barrier for holes": {"bar": "missed, with an error in a change of 0.63 eV, where 0.5 was allowed and predicting no change gives 1.03", "least_change_taken_as_resolved": "0.65 eV"}}, "failed": {"barrier for electrons": "an error in a change of 1.63 eV, against a bar of 0.50 and 1.60 for predicting no change"}}, "known_limit": "Against 12 measured cases on GaN and SiC, ten of this method's conduction edges were within about 0.8 eV, as often high as low. MgO's was about 3 eV too low, and that of an oxide of Al and Ti 1.5 eV too high. So a change in the barrier for electrons between insulators was no better than predicting none.", "caveats": ["By our own rule, a cell is partly crystallised if its cations' strongest Bragg peak is over half a perfect crystal's. Glassy ones have 0.15 to 0.4 of it, and some lie between.", "The hybrid's gaps of these glasses can miss those of real films by about 2 eV either way. Silica's is 9.9 eV against a measured 8.9 (Afanas'ev and Stesmans, 2000), and MgO's barriers on GaN are 2.3 eV for holes and 0.1 for electrons, against a measured 1.2 and 2.8 (Supardan and colleagues, 2019)."], "quench_ps": 13.8, "partly_crystallised": false, "strongest_bragg_peak_of_the_cations": 0.399, "barriers_ev": {"electrons": -0.565, "holes": 0.722}, "r2scan_gap_at_one_k_point_ev": 1.823, "largest_force_left_ev_angstrom": 0.265, "structure_from_learned_potential": {"lattice_angstrom": [[9.228, 5.328, 0.0], [-9.228, 5.328, 0.0], [0.0, 0.0, 44.92]], "sites_fractional": [["Si", 0.0001, 0.5034, 0.6113], ["Si", 0.164, 0.8313, 0.6103], ["Si", 0.0012, 0.0003, 0.6097], ["Si", 0.1707, 0.3371, 0.6102], ["Si", 0.3351, 0.6705, 0.6109], ["Si", 0.3316, 0.1681, 0.6091], ["Si", 0.5014, 0.505, 0.611], ["Si", 0.6673, 0.8359, 0.6102], ["Si", 0.502, 0.001, 0.6093], ["Si", 0.6675, 0.3348, 0.6088], ["Si", 0.8323, 0.6667, 0.6104], ["Si", 0.835, 0.1661, 0.6101], ["C", 0.1674, 0.6672, 0.5963], ["C", 0.3328, 0.0003, 0.5965], ["C", 0.1668, 0.1685, 0.5958], ["C", 0.3353, 0.504, 0.5962], ["C", 0.5006, 0.835, 0.5959], ["C", 0.4992, 0.3357, 0.5962], ["C", 0.6673, 0.6687, 0.5962], ["C", 0.8346, 0.0003, 0.5955], ["C", 0.6682, 0.1675, 0.5956], ["C", 0.8341, 0.5013, 0.5958], ["C", 0.9995, 0.8328, 0.5958], ["C", 0.0017, 0.3361, 0.5972], ["Si", 0.1666, 0.6665, 0.5544], ["Si", 0.3329, 0.9997, 0.5541], ["Si", 0.1666, 0.167, 0.5539], ["Si", 0.3338, 0.501, 0.5543], ["Si", 0.5, 0.8334, 0.5541], ["Si", 0.4997, 0.3341, 0.5541], ["Si", 0.6668, 0.667, 0.5543], ["Si", 0.8334, 0.9998, 0.554], ["Si", 0.6671, 0.1666, 0.5539], ["Si", 0.8338, 0.5005, 0.5541], ["Si", 0.9996, 0.8329, 0.5541], ["Si", 0.0003, 0.3341, 0.5546], ["C", 0.1667, 0.5, 0.5401], ["C", 0.3333, 0.8333, 0.5401], ["C", 0.1667, 1.0, 0.5401], ["C", 0.3333, 0.3333, 0.5401], ["C", 0.5, 0.6667, 0.5401], ["C", 0.5, 0.1667, 0.5401], ["C", 0.6667, 0.5, 0.5401], ["C", 0.8333, 0.8333, 0.5401], ["C", 0.6667, 1.0, 0.5401], ["C", 0.8333, 0.3333, 0.5401], ["C", 0.0, 0.6667, 0.5401], ["C", 0.0, 0.1667, 0.5401], ["Si", 0.1667, 0.5, 0.498], ["Si", 0.3333, 0.8333, 0.498], ["Si", 0.1667, 1.0, 0.498], ["Si", 0.3333, 0.3333, 0.498], ["Si", 0.5, 0.6667, 0.498], ["Si", 0.5, 0.1667, 0.498], ["Si", 0.6667, 0.5, 0.498], ["Si", 0.8333, 0.8333, 0.498], ["Si", 0.6667, 1.0, 0.498], ["Si", 0.8333, 0.3333, 0.498], ["Si", 0.0, 0.6667, 0.498], ["Si", 0.0, 0.1667, 0.498], ["C", 0.1667, 0.6667, 0.4839], ["C", 0.3333, 0.0, 0.4839], ["C", 0.1667, 0.1667, 0.4839], ["C", 0.3333, 0.5, 0.4839], ["C", 0.5, 0.8333, 0.4839], ["C", 0.5, 0.3333, 0.4839], ["C", 0.6667, 0.6667, 0.4839], ["C", 0.8333, 0.0, 0.4839], ["C", 0.6667, 0.1667, 0.4839], ["C", 0.8333, 0.5, 0.4839], ["C", 0.0, 0.8333, 0.4839], ["C", 0.0, 0.3333, 0.4839], ["Si", 0.1667, 0.6667, 0.4419], ["Si", 0.3333, 0.0, 0.4419], ["Si", 0.1667, 0.1667, 0.4419], ["Si", 0.3333, 0.5, 0.4419], ["Si", 0.5, 0.8333, 0.4419], ["Si", 0.5, 0.3333, 0.4419], ["Si", 0.6667, 0.6667, 0.4419], ["Si", 0.8333, 0.0, 0.4419], ["Si", 0.6667, 0.1667, 0.4419], ["Si", 0.8333, 0.5, 0.4419], ["Si", 0.0, 0.8333, 0.4419], ["Si", 0.0, 0.3333, 0.4419], ["C", 1.0, 0.5, 0.428], ["C", 0.1667, 0.8333, 0.428], ["C", 0.0, 0.0, 0.428], ["C", 0.1667, 0.3333, 0.428], ["C", 0.3333, 0.6667, 0.428], ["C", 0.3333, 0.1667, 0.428], ["C", 0.5, 0.5, 0.428], ["C", 0.6667, 0.8333, 0.428], ["C", 0.5, 1.0, 0.428], ["C", 0.6667, 0.3333, 0.428], ["C", 0.8333, 0.6667, 0.428], ["C", 0.8333, 0.1667, 0.428], ["Si", 1.0, 0.5, 0.3859], ["Si", 0.1667, 0.8333, 0.3859], ["Si", 0.0, 0.0, 0.3859], ["Si", 0.1667, 0.3333, 0.3859], ["Si", 0.3333, 0.6667, 0.3859], ["Si", 0.3333, 0.1667, 0.3859], ["Si", 0.5, 0.5, 0.3859], ["Si", 0.6667, 0.8333, 0.3859], ["Si", 0.5, 1.0, 0.3859], ["Si", 0.6667, 0.3333, 0.3859], ["Si", 0.8333, 0.6667, 0.3859], ["Si", 0.8333, 0.1667, 0.3859], ["C", 0.1667, 0.6667, 0.3718], ["C", 0.3333, 0.0, 0.3718], ["C", 0.1667, 0.1667, 0.3718], ["C", 0.3333, 0.5, 0.3718], ["C", 0.5, 0.8333, 0.3718], ["C", 0.5, 0.3333, 0.3718], ["C", 0.6667, 0.6667, 0.3718], ["C", 0.8333, 0.0, 0.3718], ["C", 0.6667, 0.1667, 0.3718], ["C", 0.8333, 0.5, 0.3718], ["C", 0.0, 0.8333, 0.3718], ["C", 0.0, 0.3333, 0.3718], ["H", 0.1667, 0.6667, 0.348], ["H", 0.3333, 0.0, 0.348], ["H", 0.1667, 0.1667, 0.348], ["H", 0.3333, 0.5, 0.348], ["H", 0.5, 0.8333, 0.348], ["H", 0.5, 0.3333, 0.348], ["H", 0.6667, 0.6667, 0.348], ["H", 0.8333, 0.0, 0.348], ["H", 0.6667, 0.1667, 0.348], ["H", 0.8333, 0.5, 0.348], ["H", 0.0, 0.8333, 0.348], ["H", 0.0, 0.3333, 0.348], ["Si", 0.9953, 0.5042, 0.001], ["Si", 0.1642, 0.837, 0.0017], ["Si", 0.0023, 0.0072, 1.0], ["Si", 0.1613, 0.341, 0.0004], ["Si", 0.3292, 0.6694, 0.9995], ["Si", 0.3257, 0.1713, 0.0003], ["Si", 0.4964, 0.5007, 0.0031], ["Si", 0.6607, 0.8294, 0.9985], ["Si", 0.4991, 0.0051, 0.9984], ["Si", 0.6607, 0.3333, 0.0011], ["Si", 0.8269, 0.6678, 0.0008], ["Si", 0.8259, 0.1692, 0.9978], ["C", 0.1641, 0.6691, 0.0146], ["C", 0.3318, 0.0046, 0.013], ["C", 0.1626, 0.1736, 0.0149], ["C", 0.3299, 0.5038, 0.0142], ["C", 0.4968, 0.8359, 0.0123], ["C", 0.4953, 0.3329, 0.0151], ["C", 0.6633, 0.6682, 0.0153], ["C", 0.8293, 0.0014, 0.0112], ["C", 0.6634, 0.1682, 0.014], ["C", 0.8286, 0.5014, 0.014], ["C", 0.9961, 0.8363, 0.014], ["C", 0.9924, 0.3346, 0.0134], ["Si", 0.1666, 0.667, 0.0564], ["Si", 0.3337, 0.0011, 0.0557], ["Si", 0.1661, 0.1681, 0.0564], ["Si", 0.3325, 0.5007, 0.0564], ["Si", 0.4995, 0.8338, 0.0554], ["Si", 0.4991, 0.3327, 0.0567], ["Si", 0.6665, 0.6674, 0.0567], ["Si", 0.8325, 0.0004, 0.055], ["Si", 0.6663, 0.1667, 0.056], ["Si", 0.8326, 0.5001, 0.0563], ["Si", 0.9992, 0.834, 0.0562], ["Si", 0.9981, 0.3329, 0.0559], ["C", 0.1667, 0.5, 0.0699], ["C", 0.3333, 0.8333, 0.0699], ["C", 0.1667, 1.0, 0.0699], ["C", 0.3333, 0.3333, 0.0699], ["C", 0.5, 0.6667, 0.0699], ["C", 0.5, 0.1667, 0.0699], ["C", 0.6667, 0.5, 0.0699], ["C", 0.8333, 0.8333, 0.0699], ["C", 0.6667, 1.0, 0.0699], ["C", 0.8333, 0.3333, 0.0699], ["C", 0.0, 0.6667, 0.0699], ["C", 0.0, 0.1667, 0.0699], ["Si", 0.1667, 0.5, 0.1121], ["Si", 0.3333, 0.8333, 0.1121], ["Si", 0.1667, 1.0, 0.1121], ["Si", 0.3333, 0.3333, 0.1121], ["Si", 0.5, 0.6667, 0.1121], ["Si", 0.5, 0.1667, 0.1121], ["Si", 0.6667, 0.5, 0.1121], ["Si", 0.8333, 0.8333, 0.1121], ["Si", 0.6667, 1.0, 0.1121], ["Si", 0.8333, 0.3333, 0.1121], ["Si", 0.0, 0.6667, 0.1121], ["Si", 0.0, 0.1667, 0.1121], ["C", 0.1667, 0.6667, 0.1261], ["C", 0.3333, 0.0, 0.1261], ["C", 0.1667, 0.1667, 0.1261], ["C", 0.3333, 0.5, 0.1261], ["C", 0.5, 0.8333, 0.1261], ["C", 0.5, 0.3333, 0.1261], ["C", 0.6667, 0.6667, 0.1261], ["C", 0.8333, 0.0, 0.1261], ["C", 0.6667, 0.1667, 0.1261], ["C", 0.8333, 0.5, 0.1261], ["C", 0.0, 0.8333, 0.1261], ["C", 0.0, 0.3333, 0.1261], ["Si", 0.1667, 0.6667, 0.1682], ["Si", 0.3333, 0.0, 0.1682], ["Si", 0.1667, 0.1667, 0.1682], ["Si", 0.3333, 0.5, 0.1682], ["Si", 0.5, 0.8333, 0.1682], ["Si", 0.5, 0.3333, 0.1682], ["Si", 0.6667, 0.6667, 0.1682], ["Si", 0.8333, 0.0, 0.1682], ["Si", 0.6667, 0.1667, 0.1682], ["Si", 0.8333, 0.5, 0.1682], ["Si", 0.0, 0.8333, 0.1682], ["Si", 0.0, 0.3333, 0.1682], ["C", 1.0, 0.5, 0.182], ["C", 0.1667, 0.8333, 0.182], ["C", 0.0, 0.0, 0.182], ["C", 0.1667, 0.3333, 0.182], ["C", 0.3333, 0.6667, 0.182], ["C", 0.3333, 0.1667, 0.182], ["C", 0.5, 0.5, 0.182], ["C", 0.6667, 0.8333, 0.182], ["C", 0.5, 1.0, 0.182], ["C", 0.6667, 0.3333, 0.182], ["C", 0.8333, 0.6667, 0.182], ["C", 0.8333, 0.1667, 0.182], ["Si", 1.0, 0.5, 0.2242], ["Si", 0.1667, 0.8333, 0.2242], ["Si", 0.0, 0.0, 0.2242], ["Si", 0.1667, 0.3333, 0.2242], ["Si", 0.3333, 0.6667, 0.2242], ["Si", 0.3333, 0.1667, 0.2242], ["Si", 0.5, 0.5, 0.2242], ["Si", 0.6667, 0.8333, 0.2242], ["Si", 0.5, 1.0, 0.2242], ["Si", 0.6667, 0.3333, 0.2242], ["Si", 0.8333, 0.6667, 0.2242], ["Si", 0.8333, 0.1667, 0.2242], ["C", 0.1667, 0.6667, 0.2382], ["C", 0.3333, 0.0, 0.2382], ["C", 0.1667, 0.1667, 0.2382], ["C", 0.3333, 0.5, 0.2382], ["C", 0.5, 0.8333, 0.2382], ["C", 0.5, 0.3333, 0.2382], ["C", 0.6667, 0.6667, 0.2382], ["C", 0.8333, 0.0, 0.2382], ["C", 0.6667, 0.1667, 0.2382], ["C", 0.8333, 0.5, 0.2382], ["C", 0.0, 0.8333, 0.2382], ["C", 0.0, 0.3333, 0.2382], ["H", 0.1667, 0.6667, 0.2621], ["H", 0.3333, 0.0, 0.2621], ["H", 0.1667, 0.1667, 0.2621], ["H", 0.3333, 0.5, 0.2621], ["H", 0.5, 0.8333, 0.2621], ["H", 0.5, 0.3333, 0.2621], ["H", 0.6667, 0.6667, 0.2621], ["H", 0.8333, 0.0, 0.2621], ["H", 0.6667, 0.1667, 0.2621], ["H", 0.8333, 0.5, 0.2621], ["H", 0.0, 0.8333, 0.2621], ["H", 0.0, 0.3333, 0.2621], ["O", 0.8361, 0.1526, 0.6461], ["Ti", 0.7531, 0.0341, 0.744], ["O", 0.0382, 0.7064, 0.6982], ["O", 0.1926, 0.3412, 0.6462], ["O", 0.7418, 0.772, 0.9058], ["N", 0.7889, 0.4716, 0.8397], ["O", 0.8329, 0.7922, 0.7934], ["Ti", 0.6569, 0.6444, 0.9421], ["N", 0.4296, 0.9104, 0.8013], ["Ti", 0.167, 0.1558, 0.6773], ["N", 0.0107, 0.9999, 0.6478], ["N", 0.8179, 0.6576, 0.9618], ["Ti", 0.3812, 0.7899, 0.7709], ["O", 0.4984, 0.6609, 0.6938], ["N", 0.2001, 0.2039, 0.8632], ["N", 0.7942, 0.4681, 0.7604], ["O", 0.2578, 0.9613, 0.8822], ["Ti", 0.4927, 0.3244, 0.9429], ["O", 0.2573, 0.5025, 0.8386], ["Ti", 0.863, 0.6682, 0.8272], ["Ti", 0.323, 0.4894, 0.6764], ["O", 0.8314, 0.8312, 0.6911], ["O", 0.0125, 0.6885, 0.8052], ["B", 0.1643, 0.1337, 0.9498], ["O", 0.5733, 0.4779, 0.9172], ["Ti", 0.0247, 0.2897, 0.7738], ["Ti", 0.6658, 0.8752, 0.8822], ["O", 0.0036, 0.1648, 0.6893], ["Ti", 0.2842, 0.6028, 0.8712], ["O", 0.1507, 0.3702, 0.9642], ["N", 0.7298, 0.2771, 0.8963], ["Ti", 0.9974, 0.8416, 0.6722], ["N", 0.1695, 0.506, 0.6956], ["O", 0.3095, 0.6566, 0.9624], ["O", 0.6847, 0.9973, 0.6983], ["O", 0.1811, 0.6891, 0.7557], ["O", 0.1489, 0.1838, 0.9232], ["O", 0.1864, 0.6922, 0.8613], ["O", 0.5397, 0.9008, 0.746], ["O", 0.5063, 0.4182, 0.7522], ["Ti", 0.1923, 0.6884, 0.6771], ["Ti", 0.4989, 0.8241, 0.6768], ["Ti", 0.0633, 0.1946, 0.8887], ["O", 0.8078, 0.175, 0.9609], ["O", 0.5038, 0.0092, 0.6463], ["O", 0.4823, 0.7365, 0.8771], ["Ti", 0.8277, 0.3289, 0.8597], ["N", 0.6419, 0.6102, 0.8289], ["B", 0.5852, 0.2509, 0.8916], ["O", 0.2964, 0.0662, 0.8196], ["O", 0.9901, 0.8335, 0.9145], ["O", 0.5042, 0.5196, 0.6474], ["O", 0.6525, 0.9966, 0.907], ["N", 0.8259, 0.6592, 0.6488], ["Ti", 0.3186, 0.1173, 0.8577], ["Ti", 0.002, 0.7042, 0.944], ["O", 0.7279, 0.9211, 0.8398], ["O", 0.3346, 0.1667, 0.6465], ["Ti", 0.4203, 0.0684, 0.7896], ["Ti", 0.8111, 0.4815, 0.6715], ["O", 0.0807, 0.6482, 0.9143], ["Ti", 0.6409, 0.3806, 0.734], ["O", 0.6441, 0.3247, 0.9642], ["O", 0.9952, 0.5146, 0.6477], ["O", 0.1549, 0.8301, 0.9651], ["N", 0.6919, 0.5146, 0.6987], ["O", 0.305, 0.3296, 0.6948], ["N", 0.6126, 0.1818, 0.7537], ["B", 0.8912, 0.869, 0.9039], ["O", 0.9153, 0.994, 0.8903], ["Ti", 0.1068, 0.7826, 0.8818], ["O", 0.9357, 0.2391, 0.7361], ["Ti", 0.1915, 0.3077, 0.8303], ["N", 0.6609, 0.3281, 0.6471], ["N", 0.9705, 0.2598, 0.8588], ["O", 0.5127, 0.1951, 0.7024], ["Ti", 0.9937, 0.3322, 0.6992], ["N", 0.826, 0.9247, 0.7509], ["O", 0.5172, 0.0194, 0.962], ["Ti", 0.8596, 0.1204, 0.826], ["N", 0.0401, 0.1788, 0.8061], ["O", 0.5686, 0.272, 0.8027], ["O", 0.3805, 0.3664, 0.8129], ["O", 0.2268, 0.4035, 0.7665], ["N", 0.6649, 0.8451, 0.6483], ["Ti", 0.1471, 0.8615, 0.7275], ["N", 0.144, 0.9924, 0.6995], ["Ti", 0.6533, 0.7591, 0.8099], ["Ti", 0.5886, 0.3996, 0.8331], ["O", 0.4833, 0.6727, 0.7846], ["O", 0.498, 0.1848, 0.917], ["O", 0.6477, 0.7948, 0.9627], ["O", 0.8443, 0.3663, 0.6978], ["O", 0.0357, 0.0318, 0.9639], ["Ti", 0.4792, 0.0305, 0.7275], ["N", 0.5151, 0.2669, 0.8655], ["O", 0.503, 0.4962, 0.9666], ["O", 0.7315, 0.1943, 0.8309], ["O", 0.9635, 0.7775, 0.8586], ["N", 0.3487, 0.8463, 0.6973], ["Ti", 0.672, 0.6525, 0.6764], ["N", 0.3226, 0.9781, 0.7521], ["O", 0.9928, 0.8225, 0.7529], ["N", 0.3389, 0.6819, 0.6494], ["O", 0.1955, 0.472, 0.9033], ["N", 0.3079, 0.1886, 0.9623], ["N", 0.9707, 0.4111, 0.7903], ["B", 0.8886, 0.8489, 0.7644], ["Ti", 0.745, 0.2932, 0.7855], ["Ti", 0.9971, 0.5834, 0.7731], ["O", 0.1496, 0.8189, 0.6467], ["Ti", 0.5004, 0.1703, 0.6634], ["O", 0.0034, 0.524, 0.9639], ["Ti", 0.4078, 0.467, 0.7776], ["Ti", 0.1595, 0.5163, 0.9416], ["O", 0.7983, 0.1297, 0.7836], ["Ti", 0.8192, 0.9985, 0.6706], ["Ti", 0.6582, 0.1344, 0.934]]}, "structure_after_r2scan": {"lattice_angstrom": [[9.228, 5.328, 0.0], [-9.228, 5.328, 0.0], [0.0, 0.0, 44.92]], "sites_fractional": [["Si", 0.0015, 0.5018, 0.6111], ["Si", 0.1652, 0.8303, 0.6101], ["Si", 0.0026, 0.9996, 0.6097], ["Si", 0.1717, 0.3353, 0.6101], ["Si", 0.3355, 0.6687, 0.6106], ["Si", 0.3332, 0.1672, 0.6091], ["Si", 0.5022, 0.5032, 0.6109], ["Si", 0.668, 0.8348, 0.6102], ["Si", 0.5023, 0.0002, 0.6091], ["Si", 0.6679, 0.3326, 0.6087], ["Si", 0.8335, 0.6655, 0.6103], ["Si", 0.8356, 0.1647, 0.6102], ["C", 0.168, 0.6661, 0.5963], ["C", 0.3335, 0.9994, 0.5965], ["C", 0.168, 0.1675, 0.5958], ["C", 0.336, 0.5024, 0.5963], ["C", 0.5011, 0.834, 0.596], ["C", 0.5004, 0.3347, 0.5963], ["C", 0.668, 0.6675, 0.5963], ["C", 0.8355, 0.9995, 0.5957], ["C", 0.669, 0.1661, 0.5957], ["C", 0.835, 0.4999, 0.5959], ["C", 0.0006, 0.8321, 0.5959], ["C", 0.0025, 0.3346, 0.5974], ["Si", 0.1667, 0.6662, 0.5543], ["Si", 0.333, 0.9995, 0.5541], ["Si", 0.1668, 0.1667, 0.5539], ["Si", 0.3339, 0.5007, 0.5543], ["Si", 0.5001, 0.8333, 0.554], ["Si", 0.4998, 0.3339, 0.5541], ["Si", 0.6669, 0.6669, 0.5543], ["Si", 0.8336, 0.9996, 0.554], ["Si", 0.6673, 0.1663, 0.5539], ["Si", 0.8338, 0.5001, 0.554], ["Si", 0.9997, 0.8328, 0.554], ["Si", 0.0005, 0.3337, 0.5546], ["C", 0.1667, 0.5, 0.5401], ["C", 0.3333, 0.8333, 0.5401], ["C", 0.1667, 1.0, 0.5401], ["C", 0.3333, 0.3333, 0.5401], ["C", 0.5, 0.6667, 0.5401], ["C", 0.5, 0.1667, 0.5401], ["C", 0.6667, 0.5, 0.5401], ["C", 0.8333, 0.8333, 0.5401], ["C", 0.6667, 1.0, 0.5401], ["C", 0.8333, 0.3333, 0.5401], ["C", 0.0, 0.6667, 0.5401], ["C", 0.0, 0.1667, 0.5401], ["Si", 0.1667, 0.5, 0.498], ["Si", 0.3333, 0.8333, 0.498], ["Si", 0.1667, 1.0, 0.498], ["Si", 0.3333, 0.3333, 0.498], ["Si", 0.5, 0.6667, 0.498], ["Si", 0.5, 0.1667, 0.498], ["Si", 0.6667, 0.5, 0.498], ["Si", 0.8333, 0.8333, 0.498], ["Si", 0.6667, 1.0, 0.498], ["Si", 0.8333, 0.3333, 0.498], ["Si", 0.0, 0.6667, 0.498], ["Si", 0.0, 0.1667, 0.498], ["C", 0.1667, 0.6667, 0.4839], ["C", 0.3333, 0.0, 0.4839], ["C", 0.1667, 0.1667, 0.4839], ["C", 0.3333, 0.5, 0.4839], ["C", 0.5, 0.8333, 0.4839], ["C", 0.5, 0.3333, 0.4839], ["C", 0.6667, 0.6667, 0.4839], ["C", 0.8333, 0.0, 0.4839], ["C", 0.6667, 0.1667, 0.4839], ["C", 0.8333, 0.5, 0.4839], ["C", 0.0, 0.8333, 0.4839], ["C", 0.0, 0.3333, 0.4839], ["Si", 0.1667, 0.6667, 0.4419], ["Si", 0.3333, 0.0, 0.4419], ["Si", 0.1667, 0.1667, 0.4419], ["Si", 0.3333, 0.5, 0.4419], ["Si", 0.5, 0.8333, 0.4419], ["Si", 0.5, 0.3333, 0.4419], ["Si", 0.6667, 0.6667, 0.4419], ["Si", 0.8333, 0.0, 0.4419], ["Si", 0.6667, 0.1667, 0.4419], ["Si", 0.8333, 0.5, 0.4419], ["Si", 0.0, 0.8333, 0.4419], ["Si", 0.0, 0.3333, 0.4419], ["C", 1.0, 0.5, 0.428], ["C", 0.1667, 0.8333, 0.428], ["C", 0.0, 0.0, 0.428], ["C", 0.1667, 0.3333, 0.428], ["C", 0.3333, 0.6667, 0.428], ["C", 0.3333, 0.1667, 0.428], ["C", 0.5, 0.5, 0.428], ["C", 0.6667, 0.8333, 0.428], ["C", 0.5, 1.0, 0.428], ["C", 0.6667, 0.3333, 0.428], ["C", 0.8333, 0.6667, 0.428], ["C", 0.8333, 0.1667, 0.428], ["Si", 1.0, 0.5, 0.3859], ["Si", 0.1667, 0.8333, 0.3859], ["Si", 0.0, 0.0, 0.3859], ["Si", 0.1667, 0.3333, 0.3859], ["Si", 0.3333, 0.6667, 0.3859], ["Si", 0.3333, 0.1667, 0.3859], ["Si", 0.5, 0.5, 0.3859], ["Si", 0.6667, 0.8333, 0.3859], ["Si", 0.5, 1.0, 0.3859], ["Si", 0.6667, 0.3333, 0.3859], ["Si", 0.8333, 0.6667, 0.3859], ["Si", 0.8333, 0.1667, 0.3859], ["C", 0.1667, 0.6667, 0.3718], ["C", 0.3333, 0.0, 0.3718], ["C", 0.1667, 0.1667, 0.3718], ["C", 0.3333, 0.5, 0.3718], ["C", 0.5, 0.8333, 0.3718], ["C", 0.5, 0.3333, 0.3718], ["C", 0.6667, 0.6667, 0.3718], ["C", 0.8333, 0.0, 0.3718], ["C", 0.6667, 0.1667, 0.3718], ["C", 0.8333, 0.5, 0.3718], ["C", 0.0, 0.8333, 0.3718], ["C", 0.0, 0.3333, 0.3718], ["H", 0.1667, 0.6667, 0.348], ["H", 0.3333, 0.0, 0.348], ["H", 0.1667, 0.1667, 0.348], ["H", 0.3333, 0.5, 0.348], ["H", 0.5, 0.8333, 0.348], ["H", 0.5, 0.3333, 0.348], ["H", 0.6667, 0.6667, 0.348], ["H", 0.8333, 0.0, 0.348], ["H", 0.6667, 0.1667, 0.348], ["H", 0.8333, 0.5, 0.348], ["H", 0.0, 0.8333, 0.348], ["H", 0.0, 0.3333, 0.348], ["Si", 0.998, 0.5, 0.0011], ["Si", 0.1654, 0.8329, 0.0014], ["Si", 0.0043, 0.0038, 0.9998], ["Si", 0.1636, 0.3374, 0.0005], ["Si", 0.3317, 0.6663, 0.0001], ["Si", 0.3276, 0.168, 1.0], ["Si", 0.4985, 0.4975, 0.0026], ["Si", 0.6631, 0.8253, 0.9982], ["Si", 0.5016, 0.0013, 0.9981], ["Si", 0.6626, 0.3304, 0.001], ["Si", 0.8308, 0.6648, 0.0005], ["Si", 0.8284, 0.1655, 0.9981], ["C", 0.166, 0.6663, 0.0147], ["C", 0.3335, 0.001, 0.0127], ["C", 0.1644, 0.1705, 0.0149], ["C", 0.3324, 0.5009, 0.0143], ["C", 0.4996, 0.8331, 0.0124], ["C", 0.4968, 0.3302, 0.0151], ["C", 0.6658, 0.6649, 0.0151], ["C", 0.8314, 0.998, 0.0113], ["C", 0.6653, 0.1654, 0.014], ["C", 0.831, 0.4983, 0.0141], ["C", 0.9984, 0.8339, 0.014], ["C", 0.9946, 0.3313, 0.0137], ["Si", 0.1668, 0.6666, 0.0563], ["Si", 0.3339, 0.0004, 0.0555], ["Si", 0.1663, 0.1677, 0.0563], ["Si", 0.333, 0.5001, 0.0563], ["Si", 0.5, 0.8333, 0.0553], ["Si", 0.4991, 0.3322, 0.0565], ["Si", 0.6669, 0.6667, 0.0564], ["Si", 0.8327, 0.9995, 0.0549], ["Si", 0.6665, 0.1662, 0.0558], ["Si", 0.8328, 0.4995, 0.0562], ["Si", 0.9993, 0.8334, 0.056], ["Si", 0.9983, 0.3323, 0.0559], ["C", 0.1667, 0.5, 0.0699], ["C", 0.3333, 0.8333, 0.0699], ["C", 0.1667, 1.0, 0.0699], ["C", 0.3333, 0.3333, 0.0699], ["C", 0.5, 0.6667, 0.0699], ["C", 0.5, 0.1667, 0.0699], ["C", 0.6667, 0.5, 0.0699], ["C", 0.8333, 0.8333, 0.0699], ["C", 0.6667, 1.0, 0.0699], ["C", 0.8333, 0.3333, 0.0699], ["C", 0.0, 0.6667, 0.0699], ["C", 0.0, 0.1667, 0.0699], ["Si", 0.1667, 0.5, 0.1121], ["Si", 0.3333, 0.8333, 0.1121], ["Si", 0.1667, 1.0, 0.1121], ["Si", 0.3333, 0.3333, 0.1121], ["Si", 0.5, 0.6667, 0.1121], ["Si", 0.5, 0.1667, 0.1121], ["Si", 0.6667, 0.5, 0.1121], ["Si", 0.8333, 0.8333, 0.1121], ["Si", 0.6667, 1.0, 0.1121], ["Si", 0.8333, 0.3333, 0.1121], ["Si", 0.0, 0.6667, 0.1121], ["Si", 0.0, 0.1667, 0.1121], ["C", 0.1667, 0.6667, 0.1261], ["C", 0.3333, 0.0, 0.1261], ["C", 0.1667, 0.1667, 0.1261], ["C", 0.3333, 0.5, 0.1261], ["C", 0.5, 0.8333, 0.1261], ["C", 0.5, 0.3333, 0.1261], ["C", 0.6667, 0.6667, 0.1261], ["C", 0.8333, 0.0, 0.1261], ["C", 0.6667, 0.1667, 0.1261], ["C", 0.8333, 0.5, 0.1261], ["C", 0.0, 0.8333, 0.1261], ["C", 0.0, 0.3333, 0.1261], ["Si", 0.1667, 0.6667, 0.1682], ["Si", 0.3333, 0.0, 0.1682], ["Si", 0.1667, 0.1667, 0.1682], ["Si", 0.3333, 0.5, 0.1682], ["Si", 0.5, 0.8333, 0.1682], ["Si", 0.5, 0.3333, 0.1682], ["Si", 0.6667, 0.6667, 0.1682], ["Si", 0.8333, 0.0, 0.1682], ["Si", 0.6667, 0.1667, 0.1682], ["Si", 0.8333, 0.5, 0.1682], ["Si", 0.0, 0.8333, 0.1682], ["Si", 0.0, 0.3333, 0.1682], ["C", 1.0, 0.5, 0.182], ["C", 0.1667, 0.8333, 0.182], ["C", 0.0, 0.0, 0.182], ["C", 0.1667, 0.3333, 0.182], ["C", 0.3333, 0.6667, 0.182], ["C", 0.3333, 0.1667, 0.182], ["C", 0.5, 0.5, 0.182], ["C", 0.6667, 0.8333, 0.182], ["C", 0.5, 1.0, 0.182], ["C", 0.6667, 0.3333, 0.182], ["C", 0.8333, 0.6667, 0.182], ["C", 0.8333, 0.1667, 0.182], ["Si", 1.0, 0.5, 0.2242], ["Si", 0.1667, 0.8333, 0.2242], ["Si", 0.0, 0.0, 0.2242], ["Si", 0.1667, 0.3333, 0.2242], ["Si", 0.3333, 0.6667, 0.2242], ["Si", 0.3333, 0.1667, 0.2242], ["Si", 0.5, 0.5, 0.2242], ["Si", 0.6667, 0.8333, 0.2242], ["Si", 0.5, 1.0, 0.2242], ["Si", 0.6667, 0.3333, 0.2242], ["Si", 0.8333, 0.6667, 0.2242], ["Si", 0.8333, 0.1667, 0.2242], ["C", 0.1667, 0.6667, 0.2382], ["C", 0.3333, 0.0, 0.2382], ["C", 0.1667, 0.1667, 0.2382], ["C", 0.3333, 0.5, 0.2382], ["C", 0.5, 0.8333, 0.2382], ["C", 0.5, 0.3333, 0.2382], ["C", 0.6667, 0.6667, 0.2382], ["C", 0.8333, 0.0, 0.2382], ["C", 0.6667, 0.1667, 0.2382], ["C", 0.8333, 0.5, 0.2382], ["C", 0.0, 0.8333, 0.2382], ["C", 0.0, 0.3333, 0.2382], ["H", 0.1667, 0.6667, 0.2621], ["H", 0.3333, 0.0, 0.2621], ["H", 0.1667, 0.1667, 0.2621], ["H", 0.3333, 0.5, 0.2621], ["H", 0.5, 0.8333, 0.2621], ["H", 0.5, 0.3333, 0.2621], ["H", 0.6667, 0.6667, 0.2621], ["H", 0.8333, 0.0, 0.2621], ["H", 0.6667, 0.1667, 0.2621], ["H", 0.8333, 0.5, 0.2621], ["H", 0.0, 0.8333, 0.2621], ["H", 0.0, 0.3333, 0.2621], ["O", 0.8356, 0.1498, 0.6463], ["Ti", 0.7784, 0.0278, 0.7451], ["O", 0.0506, 0.7131, 0.6984], ["O", 0.1944, 0.3376, 0.6463], ["O", 0.7565, 0.7534, 0.9057], ["N", 0.8241, 0.4632, 0.84], ["O", 0.8707, 0.7866, 0.793], ["Ti", 0.6642, 0.6376, 0.9422], ["N", 0.4543, 0.9196, 0.8023], ["Ti", 0.17, 0.1581, 0.6761], ["N", 0.0118, 0.9991, 0.6481], ["N", 0.8272, 0.6531, 0.9615], ["Ti", 0.4203, 0.7839, 0.7742], ["O", 0.4999, 0.6558, 0.6937], ["N", 0.2263, 0.161, 0.8635], ["N", 0.8373, 0.4542, 0.7599], ["O", 0.2957, 0.9215, 0.8794], ["Ti", 0.498, 0.3151, 0.942], ["O", 0.2773, 0.4276, 0.8435], ["Ti", 0.9017, 0.6578, 0.8256], ["Ti", 0.3278, 0.4851, 0.6761], ["O", 0.8352, 0.8288, 0.691], ["O", 0.0503, 0.6763, 0.8031], ["B", 0.1672, 0.1279, 0.9498], ["O", 0.5791, 0.4691, 0.9171], ["Ti", 0.0552, 0.2695, 0.7754], ["Ti", 0.6845, 0.8592, 0.8813], ["O", 0.0048, 0.163, 0.6896], ["Ti", 0.3106, 0.5644, 0.8697], ["O", 0.1562, 0.3625, 0.9643], ["N", 0.7418, 0.2599, 0.8987], ["Ti", 0.0007, 0.8409, 0.6716], ["N", 0.1697, 0.5019, 0.6951], ["O", 0.3166, 0.654, 0.9631], ["O", 0.6924, 0.9971, 0.6994], ["O", 0.2335, 0.6645, 0.7602], ["O", 0.1491, 0.1743, 0.9227], ["O", 0.1971, 0.6396, 0.8601], ["O", 0.5668, 0.8903, 0.7473], ["O", 0.55, 0.4109, 0.7508], ["Ti", 0.1917, 0.6828, 0.6768], ["Ti", 0.4989, 0.8147, 0.6751], ["Ti", 0.0798, 0.1587, 0.8857], ["O", 0.8131, 0.1664, 0.9611], ["O", 0.5037, 0.0077, 0.6464], ["O", 0.5071, 0.7143, 0.874], ["Ti", 0.8451, 0.3112, 0.862], ["N", 0.6855, 0.6066, 0.8299], ["B", 0.6005, 0.238, 0.8923], ["O", 0.3254, 0.0978, 0.8173], ["O", 0.0034, 0.8035, 0.9114], ["O", 0.5052, 0.5161, 0.6476], ["O", 0.6661, 0.9752, 0.9072], ["N", 0.8298, 0.6573, 0.649], ["Ti", 0.3516, 0.0881, 0.8577], ["Ti", 0.0081, 0.6853, 0.9435], ["O", 0.7496, 0.9088, 0.8393], ["O", 0.3372, 0.1665, 0.6466], ["Ti", 0.4485, 0.0726, 0.7873], ["Ti", 0.8138, 0.4778, 0.67], ["O", 0.0966, 0.6252, 0.9148], ["Ti", 0.6885, 0.3744, 0.7317], ["O", 0.6462, 0.3201, 0.9645], ["O", 0.998, 0.5128, 0.6478], ["O", 0.1527, 0.82, 0.9649], ["N", 0.7031, 0.5142, 0.6982], ["O", 0.3106, 0.3284, 0.6949], ["N", 0.6431, 0.171, 0.7533], ["B", 0.9063, 0.8403, 0.9014], ["O", 0.9321, 0.9614, 0.8861], ["Ti", 0.1354, 0.7486, 0.88], ["O", 0.955, 0.2413, 0.738], ["Ti", 0.2503, 0.2515, 0.8256], ["N", 0.6621, 0.3243, 0.6472], ["N", 0.97, 0.2271, 0.8641], ["O", 0.5327, 0.1846, 0.7028], ["Ti", 0.9957, 0.3295, 0.7007], ["N", 0.8609, 0.9258, 0.7516], ["O", 0.5207, 0.0112, 0.9619], ["Ti", 0.8844, 0.1087, 0.8281], ["N", 0.0665, 0.1601, 0.809], ["O", 0.608, 0.2658, 0.8022], ["O", 0.4438, 0.3783, 0.809], ["O", 0.2552, 0.3696, 0.7668], ["N", 0.6656, 0.8421, 0.6486], ["Ti", 0.178, 0.8763, 0.7239], ["N", 0.1564, 0.9987, 0.6977], ["Ti", 0.6929, 0.7507, 0.8099], ["Ti", 0.6235, 0.3913, 0.8327], ["O", 0.517, 0.665, 0.7859], ["O", 0.5058, 0.1744, 0.9165], ["O", 0.6531, 0.7877, 0.9625], ["O", 0.8437, 0.3666, 0.7001], ["O", 0.0394, 0.0258, 0.9639], ["Ti", 0.5072, 0.0196, 0.7266], ["N", 0.5424, 0.2534, 0.8645], ["O", 0.5083, 0.4902, 0.9663], ["O", 0.7585, 0.1851, 0.8316], ["O", 0.0075, 0.7674, 0.856], ["N", 0.3522, 0.8413, 0.6977], ["Ti", 0.6771, 0.6496, 0.6767], ["N", 0.3511, 0.9806, 0.7505], ["O", 0.0351, 0.834, 0.7526], ["N", 0.3406, 0.6782, 0.6494], ["O", 0.2431, 0.4813, 0.9061], ["N", 0.311, 0.1843, 0.962], ["N", 0.0082, 0.3944, 0.7929], ["B", 0.9274, 0.8513, 0.7645], ["Ti", 0.7784, 0.2804, 0.785], ["Ti", 0.0419, 0.5632, 0.7736], ["O", 0.1503, 0.8163, 0.6466], ["Ti", 0.5021, 0.1672, 0.664], ["O", 0.0085, 0.5159, 0.9642], ["Ti", 0.4463, 0.4613, 0.7739], ["Ti", 0.1748, 0.5132, 0.9413], ["O", 0.8267, 0.1167, 0.785], ["Ti", 0.8219, 0.9982, 0.6708], ["Ti", 0.6667, 0.1145, 0.9336]]}, "definitions": "The barrier for holes is the channel's valence edge less the insulator's, and that for electrons is the insulator's conduction edge less the channel's. By our own rule, the glass's valence edge passes over one filled level for every 20 anions, which in oxides usually puts it 0.2 to 0.7 eV under the highest, and with nitrogen can put it further. Its conduction edge passes over up to as many empty levels that are spread over fewer than ten atoms.", "run_times": ["r²SCAN and HSE06 on the channel's crystal (8 atoms): 8 s on 16 vCPUs (Intel Xeon).", "melt, quench and vibrations of the glass with PET-MAD, 6 runs (108 atoms): 790 to 1,838 s each on 4 vCPUs (AMD EPYC, Intel Xeon).", "r²SCAN relaxation of the glass in the DFT code, 6 runs (108 atoms): 291 to 974 s each on 16 vCPUs (AMD EPYC, Intel Xeon).", "levels of the glass in the DFT code, once with HSE06 and twice with dielectric-dependent PBE0, 6 runs (108 atoms): 263 to 928 s each on 16 vCPUs (AMD EPYC, Intel Xeon).", "melt and quench of the insulator on the channel with PET-MAD, 10 runs (286 atoms): 912 to 1,858 s each on 16 vCPUs (AMD EPYC, Intel Xeon).", "r²SCAN relaxation of the stack in the DFT code, 10 runs (382 atoms): 251 to 550 s each on 16 vCPUs (AMD EPYC, Intel Xeon)."]}